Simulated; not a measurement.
{"material": "amorphous SiO₂/largely crystalline HfO₂ with an oxide layer of 75% Sc and 25% La", "family": "dipole layers between amorphous silica and largely crystalline hafnia", "design": {"dopant": "La", "codopant": "Sc", "share": 75}, "added_cations_1e14_per_cm2": {"La": 1.81, "Sc": 5.44}, "method": "Learned potentials made this structure. NEP89 quenched the two films, and PET-MAD relaxed them, and then, with every mass set to 25 u, melted the middle of the stack at 5000 K, held it at 3200 K for 4.5 ps, cooled it to 1400 K in 9 ps and then to 100 K, and relaxed it. r²SCAN at 500 eV (PAW, Γ point, dipole correction) then relaxed it for up to 12 steps, towards 0.12 eV/Å. Atoms tagged 0 stayed where the potentials put them, and those tagged 2 moved as one body. The undoped stacks' and crystalline oxides' values were calculated beforehand in the DFT code, with the same PAW files. A threshold shift is the vacuum step of a blank, which is the same stack with a layer of HfO₂, less this stack's.", "check_against_measurements": "This method missed its check: for six elements, differences between mean shifts were 0.32 V off, where 0.25 was allowed and predicting no change gives 0.44. That supports a large change's direction, and not its size. The other quantities are unchecked. Measured with Sc alone, in other stacks: −0.05 V for a whole film of its oxide, with fixed charge taken out (Adachi et al., ECS Transactions 11(4), 157, 2007).", "limits": "There is no silicon channel, gate metal or fixed charge, and the layer was put at the interface by hand. The potentials have no explicit long-range electrostatics. PET-MAD's energies favour large dipoles more than r²SCAN's do, so it probably exaggerates differences between layers. The slab's free faces can set its gap. The melt's height is fixed by an assumed volume for each oxide, which the added thickness mostly repeats.", "note": "This is one small glass. Its step scatters from glass to glass by 0.6 to 1.2 V, depending on the layer, so only the mean of many is a prediction. A state's shares are as the DFT code divides it among the atoms, and another division would give other shares.", "zero_of_the_shifts": "The blank only adds HfO₂ to HfO₂, which should shift nothing, yet its vacuum step lies 0.26 ± 0.05 V from that of the stack with no layer, for an unknown cause. So the zero of these shifts is unsure by about that much, and those from the blank were mostly more negative than the measured ones.", "threshold_shift_of_all_cells_V": {"mean": -0.344, "standard_error": 0.061, "cells": 128, "mean_from_the_stack_with_no_layer": -0.079}, "r2SCAN": {"vacuum_step_hafnia_less_silica_eV": -0.824, "slab_gap_eV": 3.831, "highest_filled_state_shares": {"O": 0.95, "Si": 0.0, "Hf": 0.05, "La": 0.0, "Sc": 0.0}, "lowest_empty_state_shares": {"O": 0.35, "Si": 0.0, "Hf": 0.13, "La": 0.01, "Sc": 0.51}, "threshold_shift_V": -0.453, "largest_force_left_eV_per_angstrom": 0.076, "dopants": {"La": {"effective_coordination_number": 5.08, "oxygen_bond_angstrom": 2.406, "share_of_its_oxygens_on_Si": 0.0, "share_of_its_oxygens_on_Hf": 1.0}, "Sc": {"effective_coordination_number": 4.33, "oxygen_bond_angstrom": 2.046, "share_of_its_oxygens_on_Si": 0.42, "share_of_its_oxygens_on_Hf": 0.79}}, "Si_O_Si_bridges": 42, "oxygens_on_one_Si": 12, "O_O_bonds": 0}, "structure_from_the_learned_potentials": {"cell_angstrom": [10.5, 10.5, 29.0], "elements": "O O O O O O Si O Si Si Si O O O O O Si Si Si O O O O O O Si Si Si O O O Si O O O O Si O O O O Si O O O O Si Si O O Si Si O O Si O O O O O Si Si Si Si O O O Si O O O Si O O Hf O O Hf Hf Hf O O O Hf O O O O Hf O O O Hf O O Hf O O O O Hf O Hf O O Hf O O O O O O Hf Hf Hf O Hf Hf O O O Hf Hf O Hf O O O Hf O Hf O O O O O O O O Hf Hf O O Hf O La Sc O La Sc O O Sc O O Sc O Sc O O O O O Sc", "tags": "01000110010010111010110110011101111010000110111101110000110000011010101022221112112112212212212122211122122221112211111112221112121121212122221111111111111111111111", "positions_angstrom": [[2.609, 7.785, 8.228], [6.306, 5.769, 11.478], [5.663, 5.964, 8.445], [4.306, 8.141, 6.28], [8.296, 1.01, 6.117], [6.597, 8.36, 11.191], [9.29, 6.445, 13.497], [8.242, 5.737, 7.44], [5.286, 4.387, 8.379], [9.226, 3.163, 10.939], [10.488, 8.053, 6.394], [6.395, 3.799, 7.37], [0.276, 9.456, 15.696], [2.153, 3.563, 5.66], [2.552, 1.848, 12.048], [8.802, 9.655, 10.243], [1.576, 3.134, 11.72], [8.825, 5.439, 5.954], [1.258, 7.412, 9.046], [3.838, 4.085, 7.717], [4.188, 1.053, 9.984], [10.436, 3.049, 12.125], [0.274, 1.742, 5.95], [5.575, 3.784, 9.862], [4.784, 0.908, 12.674], [6.728, 1.001, 6.447], [0.624, 3.317, 6.194], [3.85, 8.028, 14.74], [7.902, 6.784, 9.656], [9.085, 1.708, 10.325], [6.477, 1.127, 8.075], [5.485, 0.42, 9.188], [5.413, 3.563, 12.484], [6.476, 0.269, 10.453], [7.796, 3.604, 11.495], [6.797, 8.0, 7.464], [0.69, 4.333, 9.213], [1.538, 8.068, 5.876], [9.853, 0.628, 8.144], [2.889, 5.972, 6.205], [6.051, 10.086, 6.023], [1.285, 9.488, 11.313], [0.731, 0.163, 10.312], [4.785, 4.361, 5.3], [9.114, 3.253, 16.252], [1.632, 3.382, 10.136], [3.672, 0.716, 11.51], [9.747, 0.371, 9.717], [9.567, 6.902, 5.656], [1.252, 5.818, 9.252], [7.458, 9.728, 11.176], [7.346, 6.939, 11.16], [9.976, 4.324, 5.624], [4.895, 9.647, 8.345], [7.15, 6.618, 8.257], [6.222, 2.207, 5.463], [8.215, 1.804, 14.068], [1.182, 8.093, 10.493], [7.487, 4.775, 5.191], [0.604, 3.731, 7.748], [3.409, 4.463, 6.183], [5.507, 8.925, 7.026], [6.265, 3.812, 5.749], [6.263, 4.168, 11.304], [2.864, 9.82, 11.529], [0.049, 7.833, 8.046], [9.718, 4.276, 9.892], [2.859, 7.511, 6.645], [8.6, 7.029, 12.148], [9.984, 9.557, 6.045], [7.78, 10.104, 12.722], [9.77, 0.587, 6.538], [8.866, 3.62, 21.795], [1.874, 8.871, 21.802], [7.117, 10.285, 22.28], [3.617, 1.225, 23.809], [2.159, 4.789, 17.79], [10.052, 7.657, 16.641], [1.905, 8.724, 19.666], [5.368, 2.372, 23.383], [5.364, 2.241, 15.048], [5.566, 7.094, 17.636], [3.622, 8.916, 23.76], [6.35, 8.685, 16.539], [5.288, 2.102, 18.407], [1.87, 6.149, 21.992], [7.12, 6.476, 23.804], [9.304, 0.419, 18.201], [7.118, 5.035, 22.279], [1.869, 3.622, 21.798], [0.125, 4.984, 20.146], [5.372, 3.618, 21.796], [3.618, 10.284, 22.284], [0.33, 2.996, 18.364], [8.868, 8.869, 21.798], [6.505, 0.918, 13.955], [0.12, 6.476, 23.807], [5.367, 0.898, 21.995], [7.119, 1.226, 23.805], [3.715, 4.66, 20.11], [1.858, 3.866, 19.616], [8.535, 5.15, 14.036], [8.868, 2.373, 23.38], [3.62, 3.667, 23.754], [3.426, 4.178, 15.078], [1.871, 7.62, 23.384], [1.869, 0.899, 21.994], [0.118, 1.227, 23.807], [3.621, 6.474, 23.805], [0.242, 10.097, 20.177], [2.362, 4.2, 12.619], [3.19, 7.756, 16.284], [0.119, 10.286, 22.283], [3.619, 5.035, 22.278], [0.252, 4.358, 16.801], [0.845, 6.245, 15.886], [3.901, 0.612, 18.514], [1.867, 5.472, 14.192], [3.553, 9.956, 20.161], [0.395, 9.515, 12.658], [0.296, 8.087, 18.489], [5.37, 7.621, 23.38], [1.869, 2.372, 23.382], [0.118, 8.917, 23.758], [5.598, 3.868, 19.43], [6.791, 5.363, 20.208], [7.213, 9.844, 20.06], [8.869, 0.896, 21.992], [3.68, 6.285, 17.602], [5.367, 8.87, 21.796], [8.953, 9.186, 19.379], [7.6, 3.606, 18.766], [5.37, 6.147, 21.99], [2.039, 10.044, 18.112], [7.116, 8.918, 23.755], [5.24, 9.795, 17.746], [7.119, 3.669, 23.756], [3.122, 1.27, 16.657], [0.116, 3.668, 23.754], [0.119, 5.036, 22.28], [8.87, 7.621, 23.383], [8.87, 6.148, 21.993], [4.887, 4.576, 17.684], [8.733, 5.307, 19.377], [3.234, 7.295, 19.221], [7.736, 1.802, 17.276], [9.34, 3.402, 14.257], [0.735, 3.806, 14.921], [5.908, 7.789, 19.823], [2.235, 9.945, 16.024], [8.283, 7.272, 19.546], [5.461, 8.003, 14.889], [4.193, 3.021, 16.489], [3.21, 6.892, 13.814], [2.491, 1.987, 19.366], [9.531, 9.591, 13.987], [9.155, 7.695, 14.597], [0.641, 1.042, 18.703], [8.262, 8.518, 17.27], [0.327, 6.139, 13.134], [6.989, 10.372, 15.534], [9.42, 5.748, 17.533], [3.324, 9.538, 14.494], [3.987, 2.947, 13.522]]}, "structure_after_r2SCAN": {"cell_angstrom": [10.5, 10.5, 29.0], "elements": "O O O O O O Si O Si Si Si O O O O O Si Si Si O O O O O O Si Si Si O O O Si O O O O Si O O O O Si O O O O Si Si O O Si Si O O Si O O O O O Si Si Si Si O O O Si O O O Si O O Hf O O Hf Hf Hf O O O Hf O O O O Hf O O O Hf O O Hf O O O O Hf O Hf O O Hf O O O O O O Hf Hf Hf O Hf Hf O O O Hf Hf O Hf O O O Hf O Hf O O O O O O O O Hf Hf O O Hf O La Sc O La Sc O O Sc O O Sc O Sc O O O O O Sc", "tags": "01000110010010111010110110011101111010000110111101110000110000011010101022221112112112212212212122211122122221112211111112221112121121212122221111111111111111111111", "positions_angstrom": [[2.609, 7.785, 8.228], [6.239, 5.767, 11.459], [5.663, 5.964, 8.445], [4.306, 8.141, 6.28], [8.296, 1.01, 6.117], [6.54, 8.357, 11.133], [9.206, 6.419, 13.5], [8.242, 5.737, 7.44], [5.286, 4.387, 8.379], [9.195, 3.165, 10.919], [10.488, 8.053, 6.394], [6.395, 3.799, 7.37], [0.183, 9.442, 15.701], [2.153, 3.563, 5.66], [2.508, 1.828, 12.037], [8.754, 9.653, 10.221], [1.544, 3.12, 11.71], [8.825, 5.439, 5.954], [1.256, 7.408, 9.045], [3.838, 4.085, 7.717], [4.157, 1.045, 9.974], [10.406, 3.036, 12.098], [0.274, 1.742, 5.95], [5.561, 3.768, 9.852], [4.74, 0.888, 12.664], [6.728, 1.001, 6.447], [0.624, 3.317, 6.194], [3.744, 8.062, 14.714], [7.888, 6.76, 9.664], [9.033, 1.71, 10.308], [6.477, 1.127, 8.075], [5.469, 0.427, 9.187], [5.383, 3.536, 12.47], [6.45, 0.288, 10.458], [7.774, 3.633, 11.476], [6.797, 8.0, 7.464], [0.683, 4.335, 9.21], [1.538, 8.068, 5.876], [9.853, 0.628, 8.144], [2.889, 5.972, 6.205], [6.051, 10.086, 6.023], [1.241, 9.478, 11.32], [0.68, 0.163, 10.333], [4.785, 4.361, 5.3], [9.032, 3.216, 16.232], [1.625, 3.386, 10.132], [3.634, 0.7, 11.499], [9.707, 0.372, 9.716], [9.567, 6.902, 5.656], [1.256, 5.814, 9.243], [7.415, 9.717, 11.161], [7.286, 6.934, 11.149], [9.976, 4.324, 5.624], [4.895, 9.647, 8.345], [7.15, 6.618, 8.257], [6.222, 2.207, 5.463], [8.166, 1.779, 13.984], [1.15, 8.09, 10.487], [7.487, 4.775, 5.191], [0.604, 3.731, 7.748], [3.409, 4.463, 6.183], [5.507, 8.925, 7.026], [6.265, 3.812, 5.749], [6.228, 4.164, 11.299], [2.823, 9.808, 11.514], [0.049, 7.833, 8.046], [9.704, 4.271, 9.87], [2.859, 7.511, 6.645], [8.513, 7.031, 12.166], [9.984, 9.557, 6.045], [7.721, 10.058, 12.714], [9.77, 0.587, 6.538], [8.769, 3.609, 21.785], [1.776, 8.86, 21.792], [7.02, 10.274, 22.27], [3.52, 1.214, 23.799], [2.07, 4.781, 17.788], [9.962, 7.629, 16.652], [1.818, 8.721, 19.662], [5.271, 2.361, 23.373], [5.315, 2.228, 15.038], [5.448, 7.104, 17.596], [3.525, 8.905, 23.75], [6.268, 8.686, 16.516], [5.195, 2.107, 18.422], [1.773, 6.138, 21.982], [7.022, 6.464, 23.794], [9.214, 0.404, 18.2], [7.021, 5.024, 22.269], [1.772, 3.61, 21.788], [0.031, 4.98, 20.133], [5.274, 3.607, 21.786], [3.521, 10.273, 22.274], [0.241, 2.981, 18.357], [8.771, 8.858, 21.788], [6.46, 0.892, 13.942], [0.023, 6.464, 23.797], [5.27, 0.886, 21.985], [7.022, 1.215, 23.795], [3.615, 4.652, 20.109], [1.768, 3.857, 19.607], [8.445, 5.132, 14.046], [8.77, 2.361, 23.37], [3.523, 3.656, 23.744], [3.356, 4.157, 15.075], [1.774, 7.609, 23.374], [1.772, 0.888, 21.984], [0.021, 1.216, 23.797], [3.523, 6.462, 23.795], [0.153, 10.08, 20.167], [2.314, 4.177, 12.629], [3.095, 7.837, 16.271], [0.022, 10.275, 22.273], [3.522, 5.024, 22.268], [0.163, 4.338, 16.801], [0.794, 6.223, 15.893], [3.813, 0.611, 18.501], [1.784, 5.443, 14.197], [3.471, 9.937, 20.142], [0.351, 9.485, 12.665], [0.216, 8.078, 18.478], [5.272, 7.61, 23.37], [1.772, 2.361, 23.372], [0.021, 8.906, 23.748], [5.492, 3.878, 19.429], [6.688, 5.363, 20.196], [7.117, 9.831, 20.041], [8.771, 0.885, 21.982], [3.566, 6.299, 17.554], [5.27, 8.858, 21.786], [8.859, 9.168, 19.38], [7.5, 3.616, 18.747], [5.272, 6.136, 21.98], [1.951, 10.043, 18.102], [7.019, 8.907, 23.745], [5.178, 9.818, 17.713], [7.022, 3.658, 23.746], [3.063, 1.262, 16.646], [0.019, 3.657, 23.744], [0.021, 5.025, 22.27], [8.772, 7.61, 23.373], [8.772, 6.137, 21.983], [4.778, 4.588, 17.688], [8.636, 5.3, 19.376], [3.135, 7.291, 19.18], [7.637, 1.789, 17.307], [9.263, 3.38, 14.252], [0.662, 3.774, 14.93], [5.793, 7.788, 19.799], [2.142, 9.944, 16.009], [8.194, 7.259, 19.536], [5.357, 8.068, 14.855], [4.14, 3.02, 16.487], [3.129, 6.869, 13.846], [2.4, 1.975, 19.351], [9.472, 9.563, 13.997], [9.095, 7.664, 14.603], [0.55, 1.023, 18.692], [8.173, 8.49, 17.262], [0.237, 6.089, 13.131], [6.964, 10.361, 15.518], [9.332, 5.73, 17.526], [3.181, 9.551, 14.433], [3.948, 2.936, 13.523]]}, "run_times": ["melt and quench of 2 cells with the learned potential PET-MAD, 64 runs (164 atoms): 1,986 to 5,424 s each on 4 vCPUs (AMD EPYC, Intel Xeon).", "r²SCAN relaxation, 128 runs (164 atoms): 110 to 802 s each on 16 vCPUs (AMD EPYC, Intel Xeon).", "HSE06 single point, 4 runs (164 atoms): 373 to 626 s each on 16 vCPUs (AMD EPYC, Intel Xeon)."]}